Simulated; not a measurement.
{"formula": "InTaO4", "space_group": "Pnc2", "property": "piezoelectric response", "method": {"name": "r²SCAN, from the Berry phases and stresses of strained cells, the Born charges and the vibrations at Γ, at 0 K", "program": "dft", "known_error": "In our tests of r²SCAN on three crystals like wurtzite, d₃₃ was 2 to 20% from the measured one, and a soft crystal's coefficients, or those whose electrons' and atoms' parts largely cancel, can be much further off."}, "notes": ["The coefficients are the independent ones of one domain, in Voigt's notation, with x along a and y in the plane of a and b. e is for a held strain, and d for a free crystal. Both change sign in the inverted crystal.", "The values leave out spin–orbit coupling.", "The remaining notes are on the crystal's structure and ground state.", "In a wide-gap oxide of Ti, V, Nb, Ta, Mo or W, the gap in r²SCAN is typically 0 to 15% below the measured edge of absorption, by our tests."], "caution": "The crystal's structure or ground state is in some doubt; see the notes after the results.", "values": {"largest_longitudinal_e_C_per_m2": 2.05, "largest_longitudinal_d_pC_per_N": 11.7, "largest_shear_d_pC_per_N": 27.1, "size_of_hydrostatic_d_pC_per_N": 3.7, "largest_longitudinal_g_mV_m_per_N": 57.1, "largest_thickness_coupling_k2_percent": 7.7, "largest_shear_thickness_coupling_k2_percent": 19.9, "largest_clamped_film_e31f_C_per_m2": 1.8, "largest_harvesting_figure_GPa": 16.0, "e_C_per_m2": {"e15": 0.48, "e24": 2.01, "e31": -0.02, "e32": 0.47, "e33": 1.29}, "d_pC_per_N": {"d15": 7.6, "d24": 27.1, "d31": -2.0, "d32": -0.7, "d33": 6.4}, "elastic_constants_GPa": {"C11": 294, "C12": 156, "C13": 108, "C22": 275, "C23": 152, "C33": 252, "C44": 74.2, "C55": 62.6, "C66": 99.0}}, "structure": {"cell": {"a": 5.237, "b": 4.804, "c": 5.774}, "sites": [["In", "2a", 0, 0, 0], ["Ta", "2b", 0.5, 0, 0.3624], ["O", "4c", 0.1922, 0.2095, 0.2879], ["O", "4c", 0.3483, 0.7409, 0.5689]], "relaxed_in": "r²SCAN", "starting_structure": "a calculated one from the Alexandria database"}, "ground_state": {"method": "r²SCAN", "program": "dft", "energy_above_hull_meV_per_atom": 30, "magnetic_order": "none"}, "notes_on_the_results": {"notes": ["The longitudinal e is largest in size along (x, y, z) = (0.00, 0.73, 0.69), at +2.05 C/m². Of that, 0.00 comes from the electrons with the atoms held, and +2.05 from the atoms' shifts.", "A plate's most nearly longitudinal thickness vibration has a coupling k² of up to 7.7%, with the plate's normal along (x, y, z) = (0.00, 0.66, 0.75). Along it, the static permittivity with the cell held is 19.5, and the stiffness against stretching is 281 GPa. A shear thickness vibration's k² is up to 19.9%, with the normal along b. Its motion is along (x, y, z) = (0.00, 0.00, 1.00), with an e of 2.01 C/m² in size and a stiffness at zero field of 74.2 GPa. The static permittivity along that normal is 24.7.", "In a film that its substrate holds in the plane, the transverse coefficient e₃₁,f, which is the charge on its faces for a stretch in the plane, is up to 1.80 C/m² in size, with the film's normal along (x, y, z) = (0.00, 0.77, 0.64). With that normal, e₃₁,f is −1.80 C/m² for a stretch along (x, y, z) = (0.00, −0.64, 0.77), against −0.77 for one across that. Of the −1.80, −0.06 comes from the electrons with the atoms held, and −1.74 from the atoms' shifts, to which the vibration at 139 cm⁻¹ (52% Ta, 35% In and 13% O, by kinetic energy) gives −1.12. The harvesting figure e₃₁,f²/ε is up to 16.0 GPa, with the normal along (x, y, z) = (0.00, 0.74, 0.68), where e₃₁,f is 1.79 C/m² in size and the film's relative permittivity is 22.5.", "In size, the largest longitudinal d is 11.7 pC/N, along (x, y, z) = (0.00, 0.75, 0.66). The largest voltage coefficient g of a plate with electrodes on its faces, which is d over the free crystal's permittivity, both along its normal, is 57.1 mV m/N, along (x, y, z) = (0.00, 0.60, 0.80). The largest shear coefficient of any cut is 27.1 pC/N in size, with the field along b, and the shear in a plane that contains the field. The hydrostatic coefficient, which is the polarisation that an equal pressure on all sides gives, is 3.7 pC/N in size. For a field along the polar axis, in whichever sense gives the larger result, the least of the three principal strain coefficients is −2.1 pC/N.", "The remaining notes are on the crystal's structure and ground state.", "The crystal lies 30 meV per atom above another structure of this formula, a measured one (COD 4329321) in space group P2/c."]}, "run_times": {"this_property": ["r²SCAN DFPT Γ-point phonons, permittivity and Born charges with their ground state (12 atoms, 72 k-points, further k-points of its own for the field's response): 28 s on 16 vCPUs (AMD EPYC).", "r²SCAN single point with Berry-phase polarisation, 7 runs (12 atoms, 5×5×5 k-mesh): 23 to 33 s each on 4 vCPUs (AMD EPYC), summing to 3.5 min.", "Together these used 22 vCPU-minutes."]}}